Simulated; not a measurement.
{"formula": "Sc4Rh2PdIn", "space_group": "R-3m", "property": "electric field gradients and quadrupole couplings", "method": {"name": "r²SCAN", "program": "our DFT code", "known_error": "In our tests on 74 crystals, 83 quadrupole couplings of various elements lay typically 10% from the measured ones, and within 25% four times in five, though small ones can be far off."}, "notes": ["The gradients are for atoms at rest. Vzz is the tensor's principal value of largest size. A coupling is the size of eQVzz/h, for the isotope's tabulated quadrupole moment Q (Stone, IAEA, INDC(NDS)-0833, 2021). A site's number counts its element's sites in the structure's order.", "Spin–orbit coupling is left out, which can move the gradients at and beside In. In our tests it moved some heavy elements' by next to nothing, and Bi's in Bi₂Se₃ by over half.", "The gradient at Pd is what is left of large parts that cancel. In our repeats of gradients over 0.3 × 10²¹ V/m² that passed our other checks, our DFT code's and VASP's sizes differed by over a quarter at 3 of 36 sites of Pd and 12 of 55 of Pt."], "caution": "Some of these results are doubtful; see the notes after them.", "values": {"sites": {"Sc1": {"Vzz_1e21_V_per_m2": -0.12, "asymmetry": 0.0, "isotope": "45Sc", "quadrupole_coupling_size_MHz": 0.648, "highest_NQR_line_MHz": 0.139}, "Sc2": {"Vzz_1e21_V_per_m2": 0.41, "asymmetry": 0.0, "isotope": "45Sc", "quadrupole_coupling_size_MHz": 2.16, "highest_NQR_line_MHz": 0.463}, "Rh": {"Vzz_1e21_V_per_m2": null}, "Pd": {"Vzz_1e21_V_per_m2": 1.95, "asymmetry": 0.0, "isotope": "105Pd", "quadrupole_coupling_size_MHz": 31.1, "highest_NQR_line_MHz": 9.33}, "In": {"Vzz_1e21_V_per_m2": -0.51, "asymmetry": 0.0, "Vzz_axis": "along c (towards a neighbouring Sc)", "isotope": "115In", "quadrupole_coupling_size_MHz": 9.46, "highest_NQR_line_MHz": 1.58}}}, "structure": {"cell": {"a": 4.687, "c": 23.091}, "sites": [["Sc", "6c", 0, 0, 0.1189], ["Sc", "6c", 0, 0, 0.3706], ["Rh", "6c", 0, 0, 0.2497], ["Pd", "3a", 0, 0, 0], ["In", "3b", 0, 0, 0.5]], "relaxed_in": "r²SCAN", "starting_structure": "a calculated one from the Alexandria database"}, "ground_state": {"method": "r²SCAN", "program": "our DFT code", "energy_above_hull_meV_per_atom": 88, "magnetic_order": "none"}, "notes_on_the_results": {"notes": ["In 10²¹ V/m², Vzz comes out as −0.14 (asymmetry 0.00) at Rh. That isn't given as a value, since it changes much with the k-points.", "By Löwdin's projections, In's p orbital along the axis of Vzz holds 0.97 electrons, and the two across it 0.95 each on average. These counts move charge from anions to cations, so they compare only between sites with like neighbours, and to about 0.03 electron. In our tests an imbalance of under 0.2 electron followed the gradient poorly.", "At Sc1, Sc2 and Pd, a coarser mesh of k-points may change the gradient by up to a quarter, or by 0.04 × 10²¹ V/m² where it is small."]}, "run_times": {"this_property": ["Our DFT code, r²SCAN single point with electric field gradients, 2 runs (8 atoms): 8 s (1,372 k-points) and 28 s (2,916 k-points) on 16 vCPUs.", "Our DFT code, r²SCAN single point (8 atoms, 784 k-points): 35 s on 4 vCPUs (Intel Xeon).", "Together these used 12 vCPU-minutes."]}}